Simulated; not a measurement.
{"formula": "CsReOF6", "space_group": "P2_1/c", "property": "elastic stiffness", "method": {"name": "r²SCAN, from the stresses under strains of about 1% with the atoms relaxed, at 0 K", "program": "dft", "known_error": "In our tests of r²SCAN on semiconductors and insulators without moments, the bulk modulus was typically 6% from the measured one (167 crystals), and the shear modulus 4%, mostly too high (57)."}, "notes": ["The constants are the independent ones, in Voigt's notation, with x along a and y in the plane of a and b.", "The first three moduli are a polycrystal's, as Hill's means of Reuss's and Voigt's bounds, and they give the sound speeds and the Debye temperature. The hydrostatic bulk modulus is a single crystal's, in the limit of zero pressure. The minimum conductivity is Cahill's estimate of what vibrations alone would carry in the same solid fully disordered, at high temperature, and isn't the crystal's.", "An elastically stable crystal can still have unstable vibrations.", "The values leave out spin–orbit coupling.", "The remaining notes are on the crystal's structure and ground state.", "The gap of a halide in r²SCAN is typically 25 to 35% too narrow, by our tests.", "With spin–orbit coupling a gap in r²SCAN is usually too narrow, so it needn't be nearer the real one than the gap without."], "caution": "The crystal's structure or ground state is in some doubt; see the notes after the results.", "structure": {"cell": {"a": 8, "b": 7.17, "c": 10.706, "beta": 92.62}, "sites": [["Cs", "4e", 0.2134, 0.2325, 0.496], ["Re", "4e", 0.2809, 0.7069, 0.7464], ["O", "4e", 0.4195, 0.7335, 0.6349], ["F", "4e", 0.1095, 0.6123, 0.6328], ["F", "4e", 0.1239, 0.6673, 0.8754], ["F", "4e", 0.1435, 0.5901, 0.1915], ["F", "4e", 0.2949, 0.0606, 0.2437], ["F", "4e", 0.3502, 0.579, 0.3393], ["F", "4e", 0.4456, 0.6299, 0.87]], "relaxed_in": "r²SCAN", "starting_structure": "a calculated one from the Materials Project"}, "values": {"bulk_modulus_GPa": 15.0, "shear_modulus_GPa": 7.1, "young_modulus_GPa": 18.4, "poisson_ratio": 0.3, "elastically_stable": true, "elastic_constants_GPa": {"C11": 31.3, "C12": 10.0, "C13": 11.4, "C22": 18.3, "C23": 11.2, "C33": 23.7, "C44": 8.6, "C55": 7.9, "C66": 6.6, "C15": 1.0, "C25": 0.8, "C35": 0.7, "C46": 0.1}, "density_g_per_cm3": 4.86, "hydrostatic_bulk_modulus_GPa": 14.6, "bulk_modulus_bounds_GPa": [14.6, 15.4], "shear_modulus_bounds_GPa": [6.9, 7.3], "universal_anisotropy_index": 0.4, "bulk_over_shear_modulus": 2.12, "young_moduli_along_x_y_z_GPa": [24.1, 12.2, 15.8], "linear_compressibilities_along_x_y_z_per_TPa": [13.9, 35.9, 18.8], "longitudinal_sound_speed_km_per_s": 2.24, "transverse_sound_speed_km_per_s": 1.21, "mean_sound_speed_km_per_s": 1.35, "debye_temperature_K": 156, "minimum_lattice_thermal_conductivity_W_per_m_K": 0.39}, "ground_state": {"method": "r²SCAN", "program": "dft", "energy_above_hull_meV_per_atom": 0, "magnetic_order": "none"}, "notes_on_the_results": {"notes": ["The remaining notes are on the crystal's structure and ground state.", "The crystal's relaxation moved far from the starting structure.", "The ground state's band edges weren't searched for again with spin–orbit coupling, so its gap with that may be too wide."]}, "run_times": {"this_property": ["r²SCAN relaxation in a fixed cell for the elastic constants, 9 runs (36 atoms, 36 k-points): from 23 s (4 steps) to 65 s (7 steps) on 16 vCPUs (AMD EPYC), summing to 6.4 min."]}}